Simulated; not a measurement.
{"formula": "Zr5CoPb3", "space_group": "P6_3/mcm", "property": "magnetic moments under pressure", "method": {"name": "r²SCAN, from cells of slightly less and more volume with the shape and atoms relaxed, at 0 K", "program": "dft", "known_error": "In our tests of r²SCAN on three strongly magnetic metals, the net moment's fall with pressure was within 12% of the measured one in two of them, but three times too small in YFe₂, and in 29 crystals whose d ln m/d ln V was 1 or more, another meta-GGA found no magnetic order in half, and typically differed by a factor of two in the rest."}, "notes": ["The values leave out spin–orbit coupling.", "The remaining notes are on the crystal's structure and ground state.", "r²SCAN can give a metal moments that are too large, or that the real one lacks, and can choose the wrong order."], "values": {"log_moment_slope_with_log_volume": 1.17, "hydrostatic_bulk_modulus_GPa": 105}, "structure": {"cell": {"a": 8.772, "c": 5.904}, "sites": [["Zr", "4d", "1/3", "2/3", 0], ["Zr", "6g", 0.2448, 0, 0.25], ["Co", "2b", 0, 0, 0], ["Pb", "6g", 0.6054, 0, 0.25]], "relaxed_in": "r²SCAN", "starting_structure": "a calculated one from the Open Quantum Materials Database"}, "ground_state": {"method": "r²SCAN", "program": "dft", "energy_above_hull_meV_per_atom": 0, "magnetic_order": "ferromagnetic"}, "notes_on_the_results": {"notes": ["With 2% less and more volume (steps of 0.02 in ln V), and the shape and atoms relaxed, in the same magnetic order, the pressure changes by +2.20 and −2.01 GPa, which is a bulk modulus of 105 GPa. Each 1% of volume changes a by 0.32% and c by 0.36%.", "The integral of the spin density's size, which is 0.30 μB per atom, changes by −2.60% when squeezed and by +2.08% when stretched, so d ln m/d ln V is 1.17. The net moment changes by +0.043 and −0.037 μB per formula unit."]}, "run_times": {"this_property": ["r²SCAN relaxation in a fixed cell, 5 runs (18 atoms, 324 k-points, spin-polarised): from 48 s (2 steps) to 81 s (4 steps) on 16 vCPUs (AMD EPYC), summing to 5.7 min."]}}